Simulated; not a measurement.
{"series": "Binding of C₁₀H₁₂N₂O₈⁴⁻, to give M(II) with 1 × ethylenediaminetetraacetate, at a net charge of −2", "what_changes": "the element M", "about": "These values are gathered from the members' own records, and the series may have further members that aren't given here. A pair of members is compared in the methods that have both. The methods disagree on it if two put it in opposite orders, each by more than any stated margin, and it's otherwise too close to tell if one is within that margin. Signs are counted likewise. A percentage is null where the mean size is within the margin. Agreement between methods doesn't show that they're right.", "quantities": [{"quantity": "log₁₀ K of binding, with 12 outer waters", "methods_and_checks": ["Single points in def2-TZVPD and SMD water, with any CCSD(T) in a local approximation (DLPNO) and near its basis limit, on B3LYP-D4's structures and vibrations of the lowest forms that a learned potential proposed, at 25 °C. Any CCSD(T) has ωB97M-V's outer waters. All methods share their arrangements, which scatter by about 6 kJ/mol a solute, so small differences between members may be chance. Against 553 binding constants that were measured, or follow from measured constants, ωB97M-V's values with 12 outer waters were 2.5 powers of ten off on average (50% of their mean size), with a mean error of +1.8. The other methods' average misses were: PBE0-D3(BJ) 3.3, r²SCAN-D4 2.9, CCSD(T) 2.5 (on 131). Between like-charged cases that differ only in the ion or the ligand, the 2741 changes were off by 67% of their measured mean size, and 92% of the 1754 of a power of ten or more had the right sign. Within one oxidation state, the 2708 changes were off by 67% of their measured mean size, and 92% of the 1736 of a power of ten or more had the right sign. The check of ωB97M-V, whose marks were 2 powers of ten, 50% and 85%, was missed."], "members": [{"member": "Mg", "note": "[Mg(H₂O)₆]²⁺ + C₁₀H₁₂N₂O₈⁴⁻ ⇌ [Mg(C₁₀H₁₂N₂O₈)(H₂O)]²⁻ + 5 H₂O.", "ωB97M-V": 26.0, "PBE0-D3(BJ)": 27.1, "r²SCAN-D4": 26.5}, {"member": "Ca", "note": "[Ca(H₂O)₈]²⁺ + C₁₀H₁₂N₂O₈⁴⁻ ⇌ [Ca(C₁₀H₁₂N₂O₈)(H₂O)₂]²⁻ + 6 H₂O.", "ωB97M-V": 25.4, "PBE0-D3(BJ)": 28.1, "r²SCAN-D4": 27.4}, {"member": "Mn", "note": "[Mn(H₂O)₆]²⁺ + C₁₀H₁₂N₂O₈⁴⁻ ⇌ [Mn(C₁₀H₁₂N₂O₈)(H₂O)]²⁻ + 5 H₂O.", "ωB97M-V": 29.8, "PBE0-D3(BJ)": 31.0, "r²SCAN-D4": 31.1}, {"member": "Fe", "note": "[Fe(H₂O)₆]²⁺ + C₁₀H₁₂N₂O₈⁴⁻ ⇌ [Fe(C₁₀H₁₂N₂O₈)]²⁻ + 6 H₂O.", "ωB97M-V": 29.5, "PBE0-D3(BJ)": 33.3, "r²SCAN-D4": 33.1}, {"member": "Co", "note": "[Co(H₂O)₆]²⁺ + C₁₀H₁₂N₂O₈⁴⁻ ⇌ [Co(C₁₀H₁₂N₂O₈)(H₂O)]²⁻ + 5 H₂O.", "ωB97M-V": 33.8, "PBE0-D3(BJ)": 35.2, "r²SCAN-D4": 36.9}, {"member": "Ni", "note": "[Ni(H₂O)₆]²⁺ + C₁₀H₁₂N₂O₈⁴⁻ ⇌ [Ni(C₁₀H₁₂N₂O₈)(H₂O)]²⁻ + 5 H₂O. Its record lists a doubt.", "ωB97M-V": 32.8, "PBE0-D3(BJ)": 36.9, "r²SCAN-D4": 37.1}, {"member": "Cu", "note": "[Cu(H₂O)₆]²⁺ + C₁₀H₁₂N₂O₈⁴⁻ ⇌ [Cu(C₁₀H₁₂N₂O₈)]²⁻ + 6 H₂O.", "ωB97M-V": 31.4, "PBE0-D3(BJ)": 34.7, "r²SCAN-D4": 35.2}, {"member": "Zn", "note": "[Zn(H₂O)₆]²⁺ + C₁₀H₁₂N₂O₈⁴⁻ ⇌ [Zn(C₁₀H₁₂N₂O₈)]²⁻ + 6 H₂O.", "ωB97M-V": 30.1, "PBE0-D3(BJ)": 33.9, "r²SCAN-D4": 31.8}, {"member": "Sr", "note": "[Sr(H₂O)₉]²⁺ + C₁₀H₁₂N₂O₈⁴⁻ ⇌ [Sr(C₁₀H₁₂N₂O₈)(H₂O)₃]²⁻ + 6 H₂O.", "ωB97M-V": 20.6, "PBE0-D3(BJ)": 22.7, "r²SCAN-D4": 22.0}, {"member": "Ru", "note": "[Ru(H₂O)₆]²⁺ + C₁₀H₁₂N₂O₈⁴⁻ ⇌ [Ru(C₁₀H₁₂N₂O₈)(H₂O)]²⁻ + 5 H₂O. Its record lists a doubt.", "ωB97M-V": 39.4, "PBE0-D3(BJ)": 44.5, "r²SCAN-D4": 46.8}, {"member": "Pd", "note": "[Pd(H₂O)₄]²⁺ + C₁₀H₁₂N₂O₈⁴⁻ ⇌ [Pd(C₁₀H₁₂N₂O₈)]²⁻ + 4 H₂O. Its record lists a doubt.", "ωB97M-V": 34.6, "PBE0-D3(BJ)": 36.7, "r²SCAN-D4": 38.0}, {"member": "Cd", "note": "[Cd(H₂O)₇]²⁺ + C₁₀H₁₂N₂O₈⁴⁻ ⇌ [Cd(C₁₀H₁₂N₂O₈)(H₂O)]²⁻ + 6 H₂O.", "ωB97M-V": 28.3, "PBE0-D3(BJ)": 32.5, "r²SCAN-D4": 30.6}, {"member": "Sn", "note": "[Sn(H₂O)₅]²⁺ + C₁₀H₁₂N₂O₈⁴⁻ ⇌ [Sn(C₁₀H₁₂N₂O₈)]²⁻ + 5 H₂O.", "ωB97M-V": 31.9, "PBE0-D3(BJ)": 34.1, "r²SCAN-D4": 33.8}, {"member": "Ba", "note": "[Ba(H₂O)₉]²⁺ + C₁₀H₁₂N₂O₈⁴⁻ ⇌ [Ba(C₁₀H₁₂N₂O₈)(H₂O)₂]²⁻ + 7 H₂O.", "ωB97M-V": 17.2, "PBE0-D3(BJ)": 20.8, "r²SCAN-D4": 18.8}, {"member": "Pt", "note": "[Pt(H₂O)₄]²⁺ + C₁₀H₁₂N₂O₈⁴⁻ ⇌ [Pt(C₁₀H₁₂N₂O₈)]²⁻ + 4 H₂O.", "ωB97M-V": 35.4, "PBE0-D3(BJ)": 37.9, "r²SCAN-D4": 38.2}, {"member": "Hg", "note": "[Hg(H₂O)₆]²⁺ + C₁₀H₁₂N₂O₈⁴⁻ ⇌ [Hg(C₁₀H₁₂N₂O₈)(H₂O)]²⁻ + 5 H₂O.", "ωB97M-V": 34.2, "PBE0-D3(BJ)": 36.3, "r²SCAN-D4": 36.8}, {"member": "Pb", "note": "[Pb(H₂O)₆]²⁺ + C₁₀H₁₂N₂O₈⁴⁻ ⇌ [Pb(C₁₀H₁₂N₂O₈)]²⁻ + 6 H₂O.", "ωB97M-V": 30.4, "PBE0-D3(BJ)": 30.2, "r²SCAN-D4": 31.9}], "agreement": {"margin": 0.5, "all methods": {"on_each_member's_sign": {"agree": 17, "disagree": 0}, "on_each_pair's_order": {"agree": 118, "disagree": 8, "too_close_to_tell": 10}}, "PBE0-D3(BJ) against ωB97M-V": {"on_each_member's_sign": {"agree": 17, "disagree": 0}, "on_each_pair's_order": {"agree": 120, "disagree": 7, "too_close_to_tell": 9}, "mean_difference": 2.65, "mean_absolute_difference_as_percent_of_the_mean_size": 8.9, "mean_absolute_difference_in_changes_between_members_as_percent_of_their_mean_size": 26.0}, "r²SCAN-D4 against ωB97M-V": {"on_each_member's_sign": {"agree": 17, "disagree": 0}, "on_each_pair's_order": {"agree": 123, "disagree": 3, "too_close_to_tell": 10}, "mean_difference": 2.66, "mean_absolute_difference_as_percent_of_the_mean_size": 8.8, "mean_absolute_difference_in_changes_between_members_as_percent_of_their_mean_size": 27.7}}}, {"quantity": "log₁₀ K of binding, with no outer waters", "methods_and_checks": ["Single points in def2-TZVPD and SMD water, with any CCSD(T) in a local approximation (DLPNO) and near its basis limit, on B3LYP-D4's structures and vibrations of the lowest forms that a learned potential proposed, at 25 °C. Each species' form was chosen by ωB97M-V, allowing for outer waters, and so needn't be its lowest without them, or in another method. Against 553 binding constants that were measured, or follow from measured constants, ωB97M-V's values with no outer waters were 9.3 powers of ten off on average (185% of their mean size), with a mean error of +9.3. The other methods' average misses were: PBE0-D3(BJ) 10.0, r²SCAN-D4 10.1, LC-ωPBE-D3(BJ) 10.4, CCSD(T) 9.1 (on 188). Between like-charged cases that differ only in the ion or the ligand, the 2741 changes were off by 121% of their measured mean size, and 93% of the 1754 of a power of ten or more had the right sign. Within one oxidation state, the 2708 changes were off by 120% of their measured mean size, and 93% of the 1736 of a power of ten or more had the right sign. The check of ωB97M-V, whose marks were 2 powers of ten, 50% and 85%, was missed."], "members": [{"member": "Mg", "note": "[Mg(H₂O)₆]²⁺ + C₁₀H₁₂N₂O₈⁴⁻ ⇌ [Mg(C₁₀H₁₂N₂O₈)(H₂O)]²⁻ + 5 H₂O.", "ωB97M-V": 34.3, "PBE0-D3(BJ)": 35.5, "r²SCAN-D4": 33.4, "LC-ωPBE-D3(BJ)": 37.7}, {"member": "Ca", "note": "[Ca(H₂O)₉]²⁺ + C₁₀H₁₂N₂O₈⁴⁻ ⇌ [Ca(C₁₀H₁₂N₂O₈)(H₂O)₂]²⁻ + 7 H₂O.", "ωB97M-V": 36.3, "PBE0-D3(BJ)": 36.8, "r²SCAN-D4": 34.6, "LC-ωPBE-D3(BJ)": 39.7}, {"member": "Mn", "note": "[Mn(H₂O)₆]²⁺ + C₁₀H₁₂N₂O₈⁴⁻ ⇌ [Mn(C₁₀H₁₂N₂O₈)(H₂O)]²⁻ + 5 H₂O.", "ωB97M-V": 40.9, "PBE0-D3(BJ)": 40.6, "r²SCAN-D4": 40.4, "LC-ωPBE-D3(BJ)": 43.4}, {"member": "Fe", "note": "[Fe(H₂O)₆]²⁺ + C₁₀H₁₂N₂O₈⁴⁻ ⇌ [Fe(C₁₀H₁₂N₂O₈)]²⁻ + 6 H₂O.", "ωB97M-V": 43.8, "PBE0-D3(BJ)": 44.8, "r²SCAN-D4": 44.5, "LC-ωPBE-D3(BJ)": 48.0}, {"member": "Co", "note": "[Co(H₂O)₆]²⁺ + C₁₀H₁₂N₂O₈⁴⁻ ⇌ [Co(C₁₀H₁₂N₂O₈)(H₂O)]²⁻ + 5 H₂O.", "ωB97M-V": 43.8, "PBE0-D3(BJ)": 43.4, "r²SCAN-D4": 44.3, "LC-ωPBE-D3(BJ)": 46.4}, {"member": "Ni", "note": "[Ni(H₂O)₆]²⁺ + C₁₀H₁₂N₂O₈⁴⁻ ⇌ [Ni(C₁₀H₁₂N₂O₈)(H₂O)]²⁻ + 5 H₂O. Its record lists a doubt.", "ωB97M-V": 45.2, "PBE0-D3(BJ)": 46.2, "r²SCAN-D4": 46.7, "LC-ωPBE-D3(BJ)": 49.3}, {"member": "Cu", "note": "[Cu(H₂O)₆]²⁺ + C₁₀H₁₂N₂O₈⁴⁻ ⇌ [Cu(C₁₀H₁₂N₂O₈)]²⁻ + 6 H₂O.", "ωB97M-V": 49.0, "PBE0-D3(BJ)": 50.2, "r²SCAN-D4": 50.8, "LC-ωPBE-D3(BJ)": 53.7}, {"member": "Zn", "note": "[Zn(H₂O)₆]²⁺ + C₁₀H₁₂N₂O₈⁴⁻ ⇌ [Zn(C₁₀H₁₂N₂O₈)]²⁻ + 6 H₂O.", "ωB97M-V": 45.2, "PBE0-D3(BJ)": 45.8, "r²SCAN-D4": 44.2, "LC-ωPBE-D3(BJ)": 49.4}, {"member": "Sr", "note": "[Sr(H₂O)₉]²⁺ + C₁₀H₁₂N₂O₈⁴⁻ ⇌ [Sr(C₁₀H₁₂N₂O₈)(H₂O)₃]²⁻ + 6 H₂O.", "ωB97M-V": 25.8, "PBE0-D3(BJ)": 25.8, "r²SCAN-D4": 24.2, "LC-ωPBE-D3(BJ)": 27.8}, {"member": "Ru", "note": "[Ru(H₂O)₆]²⁺ + C₁₀H₁₂N₂O₈⁴⁻ ⇌ [Ru(C₁₀H₁₂N₂O₈)(H₂O)]²⁻ + 5 H₂O. Its record lists a doubt.", "ωB97M-V": 53.6, "PBE0-D3(BJ)": 56.5, "r²SCAN-D4": 58.8, "LC-ωPBE-D3(BJ)": 56.6}, {"member": "Pd", "note": "[Pd(H₂O)₄]²⁺ + C₁₀H₁₂N₂O₈⁴⁻ ⇌ [Pd(C₁₀H₁₂N₂O₈)]²⁻ + 4 H₂O. Its record lists a doubt.", "ωB97M-V": 54.1, "PBE0-D3(BJ)": 57.2, "r²SCAN-D4": 59.0, "LC-ωPBE-D3(BJ)": 57.5}, {"member": "Cd", "note": "[Cd(H₂O)₇]²⁺ + C₁₀H₁₂N₂O₈⁴⁻ ⇌ [Cd(C₁₀H₁₂N₂O₈)(H₂O)]²⁻ + 6 H₂O.", "ωB97M-V": 41.5, "PBE0-D3(BJ)": 42.2, "r²SCAN-D4": 40.6, "LC-ωPBE-D3(BJ)": 45.0}, {"member": "Sn", "note": "[Sn(H₂O)₅]²⁺ + C₁₀H₁₂N₂O₈⁴⁻ ⇌ [Sn(C₁₀H₁₂N₂O₈)]²⁻ + 5 H₂O.", "ωB97M-V": 46.3, "PBE0-D3(BJ)": 46.8, "r²SCAN-D4": 46.6, "LC-ωPBE-D3(BJ)": 49.2}, {"member": "Ba", "note": "[Ba(H₂O)₉]²⁺ + C₁₀H₁₂N₂O₈⁴⁻ ⇌ [Ba(C₁₀H₁₂N₂O₈)(H₂O)₂]²⁻ + 7 H₂O.", "ωB97M-V": 25.5, "PBE0-D3(BJ)": 26.0, "r²SCAN-D4": 24.0, "LC-ωPBE-D3(BJ)": 27.7}, {"member": "Pt", "note": "[Pt(H₂O)₄]²⁺ + C₁₀H₁₂N₂O₈⁴⁻ ⇌ [Pt(C₁₀H₁₂N₂O₈)]²⁻ + 4 H₂O.", "ωB97M-V": 58.0, "PBE0-D3(BJ)": 61.0, "r²SCAN-D4": 62.1, "LC-ωPBE-D3(BJ)": 61.3}, {"member": "Hg", "note": "[Hg(H₂O)₆]²⁺ + C₁₀H₁₂N₂O₈⁴⁻ ⇌ [Hg(C₁₀H₁₂N₂O₈)(H₂O)]²⁻ + 5 H₂O.", "ωB97M-V": 44.3, "PBE0-D3(BJ)": 45.3, "r²SCAN-D4": 46.0, "LC-ωPBE-D3(BJ)": 46.6}, {"member": "Pb", "note": "[Pb(H₂O)₆]²⁺ + C₁₀H₁₂N₂O₈⁴⁻ ⇌ [Pb(C₁₀H₁₂N₂O₈)]²⁻ + 6 H₂O.", "ωB97M-V": 40.1, "PBE0-D3(BJ)": 41.1, "r²SCAN-D4": 40.3, "LC-ωPBE-D3(BJ)": 43.3}], "agreement": {"margin": 0.5, "all methods": {"on_each_member's_sign": {"agree": 17, "disagree": 0}, "on_each_pair's_order": {"agree": 122, "disagree": 2, "too_close_to_tell": 12}}, "PBE0-D3(BJ) against ωB97M-V": {"on_each_member's_sign": {"agree": 17, "disagree": 0}, "on_each_pair's_order": {"agree": 128, "disagree": 0, "too_close_to_tell": 8}, "mean_difference": 1.03, "mean_absolute_difference_as_percent_of_the_mean_size": 2.6, "mean_absolute_difference_in_changes_between_members_as_percent_of_their_mean_size": 11.3}, "r²SCAN-D4 against ωB97M-V": {"on_each_member's_sign": {"agree": 17, "disagree": 0}, "on_each_pair's_order": {"agree": 123, "disagree": 1, "too_close_to_tell": 12}, "mean_difference": 0.753, "mean_absolute_difference_as_percent_of_the_mean_size": 4.0, "mean_absolute_difference_in_changes_between_members_as_percent_of_their_mean_size": 24.7}, "LC-ωPBE-D3(BJ) against ωB97M-V": {"on_each_member's_sign": {"agree": 17, "disagree": 0}, "on_each_pair's_order": {"agree": 127, "disagree": 0, "too_close_to_tell": 9}, "mean_difference": 3.23, "mean_absolute_difference_as_percent_of_the_mean_size": 7.5, "mean_absolute_difference_in_changes_between_members_as_percent_of_their_mean_size": 8.9}}}, {"quantity": "the product's shortest bond from the centre to that ligand, in Å", "methods_and_checks": ["B3LYP-D4 in C-PCM water, with no outer waters. Each species' form was chosen by ωB97M-V, allowing for outer waters, and so needn't be its lowest without them, or in another method."], "members": [{"member": "Mg", "note": "In [Mg(C₁₀H₁₂N₂O₈)(H₂O)]²⁻.", "B3LYP-D4": 2.037}, {"member": "Ca", "note": "In [Ca(C₁₀H₁₂N₂O₈)(H₂O)₂]²⁻.", "B3LYP-D4": 2.358}, {"member": "Mn", "note": "In [Mn(C₁₀H₁₂N₂O₈)(H₂O)]²⁻.", "B3LYP-D4": 2.157}, {"member": "Fe", "note": "In [Fe(C₁₀H₁₂N₂O₈)]²⁻.", "B3LYP-D4": 2.099}, {"member": "Co", "note": "In [Co(C₁₀H₁₂N₂O₈)(H₂O)]²⁻.", "B3LYP-D4": 2.129}, {"member": "Ni", "note": "In [Ni(C₁₀H₁₂N₂O₈)(H₂O)]²⁻.", "B3LYP-D4": 2.051}, {"member": "Cu", "note": "In [Cu(C₁₀H₁₂N₂O₈)]²⁻.", "B3LYP-D4": 1.963}, {"member": "Zn", "note": "In [Zn(C₁₀H₁₂N₂O₈)]²⁻.", "B3LYP-D4": 2.083}, {"member": "Sr", "note": "In [Sr(C₁₀H₁₂N₂O₈)(H₂O)₃]²⁻.", "B3LYP-D4": 2.567}, {"member": "Ru", "note": "In [Ru(C₁₀H₁₂N₂O₈)(H₂O)]²⁻.", "B3LYP-D4": 2.072}, {"member": "Pd", "note": "In [Pd(C₁₀H₁₂N₂O₈)]²⁻.", "B3LYP-D4": 2.035}, {"member": "Cd", "note": "In [Cd(C₁₀H₁₂N₂O₈)(H₂O)]²⁻.", "B3LYP-D4": 2.311}, {"member": "Sn", "note": "In [Sn(C₁₀H₁₂N₂O₈)]²⁻.", "B3LYP-D4": 2.434}, {"member": "Ba", "note": "In [Ba(C₁₀H₁₂N₂O₈)(H₂O)₂]²⁻.", "B3LYP-D4": 2.682}, {"member": "Pt", "note": "In [Pt(C₁₀H₁₂N₂O₈)]²⁻.", "B3LYP-D4": 2.04}, {"member": "Hg", "note": "In [Hg(C₁₀H₁₂N₂O₈)(H₂O)]²⁻.", "B3LYP-D4": 2.37}, {"member": "Pb", "note": "In [Pb(C₁₀H₁₂N₂O₈)]²⁻.", "B3LYP-D4": 2.555}]}]}